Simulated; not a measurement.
{"formula": "LiTlHgF6", "space_group": "P-31c", "property": "band gap", "method": {"name": "HSE06, without phonons or spin–orbit coupling, but for the values that name the coupling", "program": "dft", "known_error": "In our tests on 150 semiconductors to which it gave 1 to 4 eV, HSE06 missed the measured gap by 0.3 eV on average, and was up to about 1 eV too narrow in ionic ones."}, "notes": ["The change that spin–orbit coupling makes to the gap is from HSE06 made self-consistent with it.", "In our tests on 16 gaps under 4 eV, HSE06 with the coupling was 0.2 eV narrower than measured on average, and it can be 1 eV narrower in an ionic crystal."], "structure": {"cell": {"a": 5.463, "c": 9.67}, "sites": [["Li", "2c", "1/3", "2/3", 0.25], ["Tl", "2d", "2/3", "1/3", 0.25], ["Hg", "2b", 0, 0, 0], ["F", "12i", 0.0204, 0.3601, 0.1345]], "relaxed_in": "r²SCAN", "starting_structure": "a calculated one from the Alexandria database"}, "values": {"band_gap_eV": 3.48, "gap_type": "direct", "valence_top_at": "Γ", "conduction_bottom_at": "Γ", "least_direct_gap_eV": 3.48, "band_gap_with_spin_orbit_eV": 3.37, "least_direct_gap_with_spin_orbit_eV": 3.37}, "ground_state": {"method": "r²SCAN", "program": "dft", "energy_above_hull_meV_per_atom": 48, "band_gap_eV": 2.21, "band_gap_with_spin_orbit_eV": 2.1, "magnetic_order": "none"}, "run_times": {"this_property": ["HSE06 single point with band energies (18 atoms, 48 k-points, bands at 4 k-points): 43 s on 16 vCPUs (Intel Xeon).", "HSE06 single point (18 atoms, 18 k-points): 14 s on 16 vCPUs (Intel Xeon).", "HSE06+SOC single point (18 atoms, 18 k-points): 2.1 min on 16 vCPUs (Intel Xeon).", "Together these used 49 vCPU-minutes."]}}